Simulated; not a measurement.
{"formula": "LaPt2Ge2", "space_group": "P4/nmm", "property": "Bader charges", "method": {"name": "r²SCAN, with Bader's analysis of the density", "program": "our DFT code", "known_error": "In our tests on over 100 crystals, our DFT code's and VASP's mean charges of an element differed by 0.01 e in the median, and by about 0.3 e at most, in perchlorates, where our DFT code's match a calculation with all the electrons."}, "notes": ["Sites are numbered by element in the order of the structure's list, and are given only where an element's atoms differ by 0.05 e or more.", "A Bader charge is not an oxidation state: in a salt it's usually smaller, and in an alloy it also counts how the atoms share the space.", "Our own script averages the atoms' charges, and gives any maximum of the density on a bond between two like atoms of a non-metal or metalloid to those atoms.", "Electrons between the atoms, as in an electride, count as an atom's unless the density has a maximum there.", "The values leave out spin–orbit coupling.", "The remaining notes are on the crystal's structure and ground state.", "A real form can lie above another if it is made at high pressure or temperature. DFT can also misrank two forms, as r²SCAN puts rutile above anatase, and hcp Co above bcc."], "caution": "The crystal's structure or ground state is in some doubt; see the notes after the results.", "structure": {"origin_choice": 2, "cell": {"a": 4.424, "c": 9.946}, "sites": [["La", "2c", 0.25, 0.25, 0.2547], ["Pt", "2a", 0.75, 0.25, 0], ["Pt", "2c", 0.25, 0.25, 0.6208], ["Ge", "2b", 0.75, 0.25, 0.5], ["Ge", "2c", 0.25, 0.25, 0.8719]], "relaxed_in": "r²SCAN", "starting_structure": "a calculated one from the Materials Project"}, "values": {"mean_charges_e": {"La": 1.65, "Pt": -1.1, "Ge": 0.27}, "charges_of_unlike_sites_e": {"Pt1": -0.92, "Pt2": -1.28}, "mean_basin_volumes_Å3": {"La": 20.9, "Pt": 22.7, "Ge": 15.5}}, "ground_state": {"method": "r²SCAN", "program": "our DFT code", "energy_above_hull_meV_per_atom": 12, "magnetic_order": "none"}, "notes_on_the_results": {"notes": ["The remaining notes are on the crystal's structure and ground state.", "The crystal lies 12 meV per atom above another structure of this formula, one from the Materials Project in space group P2_1/c."]}, "run_times": {"this_property": ["Our DFT code, r²SCAN single point with Bader charges (10 atoms, 486 k-points): 30 s on 4 vCPUs (AMD EPYC)."]}}